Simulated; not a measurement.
{"formula": "C10H14CuN2O6Se", "space_group": "P-1", "property": "magnetic ground state among collinear orders", "method": {"name": "r²SCAN+rVV10", "program": "dft", "known_error": "On insulators without a U in our tests, it told rightly whether a magnet has a net moment or is an antiferromagnet in 124 of 135, missed measured ordered moments by 0.4 μB on average, and gave an order to 9 of 22 that really have none. Its competing phases and elements may have used any of our builds. Put on one zero, their energies agreed within 0.13 meV per atom in nine of ten, but about one magnetic run in fifty ended in another state."}, "notes": ["The moments are spins alone, and a site's is that within a sphere whose radius is about 0.4 of its atom's shortest bond.", "A label such as N1 counts that element's sites, in the structure's order.", "r²SCAN binds monovalent Cu in oxides too weakly against divalent Cu and the metal, by about 0.1 eV for each Cu atom in our test against measurement. So it makes Cu₂O unstable against CuO and Cu, though the real one is stable.", "Without a U, the gap in r²SCAN+rVV10 of a compound with moments on an open d shell can be several times too narrow."], "caution": "Some of these results are doubtful; see the notes after them.", "values": {"magnetic_order": "antiferromagnetic", "kind_of_order_is_decided_in_this_method": true, "net_moment_μB_per_formula_unit": 0.0, "site_moments_μB": {"N1": [0.05, -0.05], "N2": [0.05, -0.05], "Cu": [0.66, -0.66], "O1": [0.08, -0.08], "O2": [0.07, -0.07]}, "list_of_orders": [{"order": "spins opposed in all of the Cu–Cu pairs at 5.17 Å, none at 6.19 Å, none at 7.41 Å and all at 7.55 Å", "energy_meV_per_magnetic_atom": -2.9}, {"order": "spins opposed in all of the Cu–Cu pairs at 5.17 Å, none at 6.19 Å, none at 7.41 Å and none at 7.55 Å", "energy_meV_per_magnetic_atom": -2.9}, {"order": "spins opposed in all of the Cu–Cu pairs at 5.17 Å, none at 6.19 Å, all at 7.41 Å and all at 7.55 Å", "energy_meV_per_magnetic_atom": -2.9}, {"order": "spins opposed in all of the Cu–Cu pairs at 5.17 Å, none at 6.19 Å, all at 7.41 Å and none at 7.55 Å", "energy_meV_per_magnetic_atom": -2.9}, {"order": "the ground state's order (spins opposed in all of the Cu–Cu pairs at 5.17 Å, all at 6.19 Å, all at 7.41 Å and all at 7.55 Å)", "energy_meV_per_magnetic_atom": -2.9}, {"order": "parallel spins", "energy_meV_per_magnetic_atom": 0}]}, "structure": {"cell": {"a": 7.731, "b": 8.586, "c": 10.277, "alpha": 72.36, "beta": 88.59, "gamma": 76.33}, "sites": [["N", "2i", 0.0507, 0.1885, 0.0615], ["N", "2i", 0.2884, 0.9116, 0.1712], ["H", "2i", 0.0383, 0.5882, 0.3246], ["H", "2i", 0.1406, 0.6207, 0.9045], ["H", "2i", 0.1866, 0.1387, 0.7591], ["H", "2i", 0.2054, 0.4627, 0.1548], ["H", "2i", 0.3027, 0.0042, 0.5573], ["H", "2i", 0.3398, 0.2673, 0.3283], ["H", "2i", 0.3323, 0.4525, 0.4813], ["H", "2i", 0.3608, 0.9061, 0.848], ["H", "2i", 0.3819, 0.1562, 0.5564], ["H", "2i", 0.3875, 0.4415, 0.7709], ["H", "2i", 0.4127, 0.7386, 0.3477], ["H", "2i", 0.4469, 0.0995, 0.3127], ["H", "2i", 0.4168, 0.3523, 0.0305], ["H", "2i", 0.5189, 0.3713, 0.4346], ["Cu", "2i", 0.1232, 0.0659, 0.2578], ["C", "2i", 0.0139, 0.6519, 0.2158], ["C", "2i", 0.0719, 0.6665, 0.9838], ["C", "2i", 0.1074, 0.5818, 0.1221], ["C", "2i", 0.1111, 0.1953, 0.8307], ["C", "2i", 0.1413, 0.1188, 0.9711], ["C", "2i", 0.273, 0.9604, 0.0334], ["C", "2i", 0.3767, 0.8661, 0.9585], ["C", "2i", 0.4074, 0.7707, 0.2374], ["C", "2i", 0.4829, 0.3291, 0.8305], ["C", "2i", 0.5006, 0.7199, 0.0279], ["O", "2i", 0.0832, 0.7931, 0.6916], ["O", "2i", 0.1933, 0.927, 0.4463], ["O", "2i", 0.2645, 0.5983, 0.5609], ["O", "2i", 0.3442, 0.1944, 0.2705], ["O", "2i", 0.3629, 0.0491, 0.6158], ["O", "2i", 0.3943, 0.3613, 0.4445], ["Se", "2i", 0.0927, 0.7682, 0.5329]], "relaxed_in": "r²SCAN+rVV10", "starting_structure": "a measured one from the Crystallography Open Database"}, "ground_state": {"method": "r²SCAN+rVV10", "program": "dft", "energy_above_hull_meV_per_atom": 225}, "notes_on_the_results": {"notes": ["By their coarse meshes of k-points, the list's energies can be several meV off.", "Its volume ends 7% smaller than in the measured structure from which it began. The calculation leaves out thermal and zero-point expansion.", "Spins are opposed in all of the Cu–Cu pairs at 5.18 Å and in all at 6.18 Å. The spins form alternating (001) layers, 4.7 to 5.0 Å apart.", "This is the lowest state found from 17 collinear starts. The list's distances and energies, per Cu, are from rougher runs with fewer k-points, on the structure relaxed from parallel spins. With the two compared states relaxed and with the full k-points, this state lies 3.1 meV per Cu below parallel spins. The list leaves out further states, from −2.9 up."]}}